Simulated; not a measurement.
{"formula": "Ni2VSe4", "space_group": "C2/m", "property": "plasma frequency and Fermi velocity", "method": {"name": "r²SCAN", "program": "The DFT code and BoltzTraP2 26.3.1", "known_error": "In our tests on 28 metals, its plasma frequencies missed the measured ones by 13% in the median and were mostly too high, most of all in the magnets Fe and FeSn, at 1.7 and 2.6 times the measured."}, "notes": ["BoltzTraP2 interpolated the bands from 574 irreducible k-points. The sums over the Fermi surface are at 300 K, without spin–orbit coupling. The plasma frequency is Drude's, unscreened. All electrons are taken to have one mean free path λ, which isn't calculated. Correlations that make electrons heavier are left out.", "These are the figures of the magnetic order that is given, and can change much with that order.", "The remaining notes are on the crystal's structure and ground state.", "Without a U, r²SCAN can turn an insulating sulfide or selenide with moments into a metal, as r²SCAN did GaV₄S₈ in our tests, though most such metals had no gap in HSE06 either.", "r²SCAN can give a metal moments that are too large, or that the real one lacks, and can choose the wrong order."], "values": {"plasma_frequency_eV": 1.95, "rms_fermi_velocity_1e5_m_per_s": 2.8, "resistivity_times_mean_free_path_1e-16_ohm_m2": 39.6, "lowest_plasma_frequency_eV": 1.24, "highest_plasma_frequency_eV": 2.7, "resistivity_times_mean_free_path_along_best_axis_1e-16_ohm_m2": 21.6, "resistivity_times_mean_free_path_along_worst_axis_1e-16_ohm_m2": 87.3}, "structure": {"cell": {"a": 12.76, "b": 3.533, "c": 6.365, "beta": 118.8}, "sites": [["Ni", "4i", 0.2582, 0, 0.2825], ["V", "2a", 0, 0, 0], ["Se", "4i", 0.124, 0, 0.4532], ["Se", "4i", 0.3661, 0, 0.0316]], "relaxed_in": "r²SCAN", "starting_structure": "a calculated one from the Alexandria database"}, "ground_state": {"method": "r²SCAN", "program": "dft", "energy_above_hull_meV_per_atom": 41, "magnetic_order": "antiferromagnetic"}, "notes_on_the_results": {"notes": ["The plasma frequency is 2.70 eV along b, 1.60 at 29° from the normal to the ab plane and 1.24 at 10° from [10−1], with a root mean square of 1.95. On their own k-mesh, these sums have 0.33 states per eV and atom at the Fermi level.", "The resistivity times λ is 21.6 × 10⁻¹⁶ Ω m² along b, 55.1 at 27° from [101] and 87.3 at 14° from [10−1], with a harmonic mean of 39.6."]}, "run_times": {"this_property": ["r²SCAN single point with band energies, 6 runs (14 atoms, 384 k-points, spin-polarised): from 34 s (bands at 111 k-points) to 75 s (bands at 320 k-points) on 16 vCPUs (AMD EPYC), summing to 5.4 min.", "BoltzTraP2, band interpolation and Boltzmann transport, 3 runs (14 atoms, 12 bands): from 4 s (111 irreducible k-points) to 6 s (574 irreducible k-points) on 4 vCPUs (AMD EPYC), summing to 14 s.", "Together these used 87 vCPU-minutes."]}}